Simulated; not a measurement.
{"formula": "Pb5Zr4TiO15", "space_group": "Cm", "property": "refractive index and optical absorption", "method": {"name": "r²SCAN by independent particles, moved to HSE06's gap, without excitons, local fields, phonons or spin–orbit coupling", "program": "dft", "known_error": "In our tests on 54 crystals with direct gaps over 1.2 eV, it missed the refractive index measured below the gap by 3% on average, while Abbe numbers were about a quarter too high, and absorption near the edge was often only half the measured."}, "notes": ["If p, d or f levels of Pb form a band edge, spin–orbit coupling mixes them, which can shrink the spread between polarisations.", "The onsets share the error of HSE06's gap. In our tests on 25 oxides of early transition metals to which it gave 2 to 4 eV, HSE06 missed the measured gap, mostly an edge of absorption, by 0.4 eV on average, and was usually too wide.", "Coordinates of k are in the reciprocal axes of the conventional cell.", "The remaining notes are on the crystal's structure and ground state.", "In a wide-gap oxide of Ti, V, Nb, Ta, Mo or W, the gap in r²SCAN is typically 0 to 15% below the measured edge of absorption, by our tests.", "With spin–orbit coupling a gap in r²SCAN is usually too narrow, so it needn't be nearer the real one than the gap without."], "caution": "Some of these results are doubtful; see the notes after them.", "values": {"refractive_index_at_long_wavelengths": 2.3, "electronic_permittivity": 5.29, "refractive_index_at_589_nm": 2.38, "refractive_index_at_589_nm_by_polarisation": {"at 24° from a": 2.34, "at 25° from c": 2.39, "along b": 2.4}, "birefringence_at_long_wavelengths": 0.054, "birefringence_at_589_nm": 0.065, "abbe_number": 23, "onset_of_direct_absorption_at_1_per_μm_eV": 4.03, "onset_above_band_gap_eV": 0.03, "onset_of_direct_absorption_at_10_per_μm_eV": 4.62, "direct_absorption_at_589_nm_per_μm": 0, "efficiency_of_an_ideal_solar_cell_0.5_μm_thick_by_direct_absorption_percent": 0.0}, "structure": {"cell": {"a": 5.959, "b": 5.865, "c": 20.567, "beta": 90.74}, "sites": [["Pb", "2a", 0, 0, 0], ["Pb", "2a", 0.0004, 0, 0.204], ["Pb", "2a", -0.0019, 0, 0.7963], ["Pb", "2a", -0.0017, 0, 0.408], ["Pb", "2a", 0.9945, 0, 0.5936], ["Zr", "2a", 0.4425, 0, 0.704], ["Zr", "2a", 0.4457, 0, 0.315], ["Zr", "2a", 0.4443, 0, 0.9077], ["Zr", "2a", 0.4455, 0, 0.1115], ["Ti", "2a", 0.468, 0, 0.5099], ["O", "2a", 0.3956, 0, 0.6049], ["O", "2a", 0.4003, 0, 0.0126], ["O", "2a", 0.4, 0, 0.421], ["O", "2a", 0.3993, 0, 0.8088], ["O", "2a", 0.402, 0, 0.2165], ["O", "4b", 0.1554, 0.2525, 0.5147], ["O", "4b", 0.1613, 0.2368, 0.7122], ["O", "4b", 0.1637, 0.2364, 0.1196], ["O", "4b", 0.1655, 0.2375, 0.3231], ["O", "4b", 0.1624, 0.2363, 0.9157]], "relaxed_in": "r²SCAN", "starting_structure": "a calculated one from the Materials Project"}, "ground_state": {"method": "r²SCAN", "program": "dft", "energy_above_hull_meV_per_atom": 34, "magnetic_order": "none"}, "notes_on_the_results": {"notes": ["Every transition is moved up by 0.67 eV, which makes the least direct gap 3.99 eV, as in HSE06. That is also its band gap.", "The transition across r²SCAN's least direct gap, at the zone-boundary point k = (0, 0, 0.5), is allowed: its Kane energy 2|p|²/m is 1.74 eV, as a mean over polarisations.", "Some polarisation reaches 1 per μm at 3.99 eV, and at 4.18 eV all of them do, a spread of 0.19 eV. The first polarisation lies along c and the last along a, 90° apart.", "Up to 11 eV, the mean ε₂, smoothed, has peaks of 9.9 at 6.6 eV and 4.2 at 10.1 eV.", "Spin–orbit coupling, which is left out, narrows the band gap by 0.24 eV, and may move the onsets by as much."]}, "run_times": {"this_property": ["HSE06 single point with band energies (25 atoms, 25 k-points, bands at 4 k-points): 48 s on 16 vCPUs (AMD EPYC).", "r²SCAN single point with independent-particle optics, 2 runs (25 atoms, 48 k-points): 59 s (1 k-point for the optics, 65 empty bands) and 14 min (102 empty bands) on 4 vCPUs (AMD EPYC).", "Together these used 73 vCPU-minutes."]}}